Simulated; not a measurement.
{"formula": "TiTaMoRu", "space_group": "P4mm", "property": "plasma frequency and Fermi velocity", "method": {"name": "r²SCAN", "program": "The DFT code and BoltzTraP2 26.3.1", "known_error": "In our tests on 28 metals, its plasma frequencies missed the measured ones by 13% in the median and were mostly too high, most of all in the magnets Fe and FeSn, at 1.7 and 2.6 times the measured."}, "notes": ["BoltzTraP2 interpolated the bands from 288 irreducible k-points. The sums over the Fermi surface are at 300 K, without spin–orbit coupling. The plasma frequency is Drude's, unscreened. All electrons are taken to have one mean free path λ, which isn't calculated. Correlations that make electrons heavier are left out."], "structure": {"cell": {"a": 3.144, "c": 6.329}, "sites": [["Ti", "1a", 0, 0, 0], ["Ta", "1a", 0, 0, 0.4979], ["Mo", "1b", 0.5, 0.5, 0.7534], ["Ru", "1b", 0.5, 0.5, 0.2484]], "relaxed_in": "r²SCAN", "starting_structure": "a calculated one from the Alexandria database"}, "values": {"plasma_frequency_eV": 5.37, "rms_fermi_velocity_1e5_m_per_s": 4.71, "resistivity_times_mean_free_path_1e-16_ohm_m2": 9.27, "lowest_plasma_frequency_eV": 4.88, "highest_plasma_frequency_eV": 5.6, "resistivity_times_mean_free_path_along_best_axis_1e-16_ohm_m2": 8.56, "resistivity_times_mean_free_path_along_worst_axis_1e-16_ohm_m2": 11.1}, "ground_state": {"method": "r²SCAN", "program": "dft", "energy_above_hull_meV_per_atom": 91, "magnetic_order": "none"}, "notes_on_the_results": {"notes": ["The plasma frequency is 5.60 eV in the ab plane and 4.88 along c, with a root mean square of 5.37. On their own k-mesh, these sums have 0.78 states per eV and atom at the Fermi level.", "The resistivity times λ is 8.56 × 10⁻¹⁶ Ω m² in the ab plane and 11.1 along c, with a harmonic mean of 9.27."]}, "run_times": {"this_property": ["r²SCAN single point with band energies, 3 runs (4 atoms, 810 k-points): from 13 s (bands at 126 k-points) to 16 s (bands at 320 k-points) on 4 vCPUs (Intel Xeon), summing to 44 s.", "BoltzTraP2, band interpolation and Boltzmann transport, 2 runs (4 atoms, 5 bands): 6 s (126 irreducible k-points) and 7 s (288 irreducible k-points) on 4 vCPUs (AMD EPYC).", "Together these used 3.8 vCPU-minutes."]}}